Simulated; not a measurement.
{"formula": "YMg2Ag4Zn", "space_group": "R-3m", "property": "electric field gradients and quadrupole couplings", "method": {"name": "r²SCAN", "program": "dft", "known_error": "In our tests on 74 crystals, 83 quadrupole couplings of various elements lay typically 10% from the measured ones, and within 25% four times in five, though small ones can be far off."}, "notes": ["The gradients are for atoms at rest. Vzz is the tensor's principal value of largest size. A coupling is the size of eQVzz/h, for the isotope's tabulated quadrupole moment Q (Stone, IAEA, INDC(NDS)-0833, 2021). A site's number counts its element's sites in the structure's order."], "structure": {"cell": {"a": 4.614, "c": 25.15}, "sites": [["Y", "3a", 0, 0, 0], ["Mg", "6c", 0, 0, 0.243], ["Ag", "6c", 0, 0, 0.1292], ["Ag", "6c", 0, 0, 0.3955], ["Zn", "3b", 0, 0, 0.5]], "relaxed_in": "r²SCAN", "starting_structure": "a calculated one from the Alexandria database"}, "values": {"sites": {"Y": {"Vzz_1e21_V_per_m2": -2.28, "asymmetry": 0.0}, "Mg": {"Vzz_1e21_V_per_m2": 0.94, "asymmetry": 0.0, "isotope": "25Mg", "quadrupole_coupling_size_MHz": 4.5, "highest_NQR_line_MHz": 1.35}, "Ag1": {"Vzz_1e21_V_per_m2": 1.85, "asymmetry": 0.0}, "Ag2": {"Vzz_1e21_V_per_m2": null}, "Zn": {"Vzz_1e21_V_per_m2": 0.33, "asymmetry": 0.0, "Vzz_axis": "along c (towards a neighbouring Ag)", "isotope": "67Zn", "quadrupole_coupling_size_MHz": 0.988, "highest_NQR_line_MHz": 0.296}}}, "ground_state": {"method": "r²SCAN", "program": "dft", "energy_above_hull_meV_per_atom": 105, "magnetic_order": "none"}, "notes_on_the_results": {"notes": ["In 10²¹ V/m², Vzz comes out as −0.2 (asymmetry 0.00) at Ag2. That isn't given as a value, since it changes much with the k-points.", "At Y, Mg and Ag1, a coarser mesh of k-points may change the gradient by up to a quarter, or by 0.04 × 10²¹ V/m² where it is small."]}, "run_times": {"this_property": ["r²SCAN single point with electric field gradients, 2 runs (8 atoms): 5 s (1,372 k-points) and 24 s (2,916 k-points) on 16 vCPUs."]}}